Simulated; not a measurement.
{"formula": "BaCa6Mg2", "space_group": "C2/m", "property": "relaxed structure and formation energy", "method": {"name": "r²SCAN", "program": "dft", "known_error": "On alloys and other crystals with few anions or none in our tests, it missed measured formation enthalpies by 0.05 eV per atom and volumes by 1.5% on average. Its competing phases and elements may have used any of our builds. Put on one zero, their energies agreed within 0.13 meV per atom in nine of ten, but about one magnetic run in fifty ended in another state."}, "notes": ["A learned potential took the relaxation's first steps, and DFT finished it. No distortion of lower symmetry was looked for, except any that an order of spins or orbitals brings, so the crystal may be unstable against one.", "The hull is built from a list of measured and predicted phases of these elements, in the same method. Most of those were relaxed by a learned potential and then loosely by DFT, which in a few left the potential's cell as it was.", "The states at the Fermi level are averaged over about 0.1 eV.", "A label such as Ca1 counts that element's sites, in the structure's order.", "The formation energy is relative to bcc Ba, fcc Ca and hcp Mg.", "Our list of phases has no other structure of this formula, so none was compared."], "caution": "Some of these results are doubtful; see the notes after them.", "structure": {"cell": {"a": 14.297, "b": 4.039, "c": 13.317, "beta": 108.55}, "sites": [["Ba", "2a", 0, 0, 0], ["Ca", "4i", 0.0147, 0, 0.3316], ["Ca", "4i", 0.3024, 0, 0.1317], ["Ca", "4i", 0.3235, 0, 0.4272], ["Mg", "4i", 0.3371, 0, 0.7599]], "relaxed_in": "r²SCAN", "before_relaxation": {"source": "a calculated one from the Alexandria database", "space_group": "C2/m", "cell": {"a": 14.103, "b": 4.043, "c": 13.236, "beta": 108.52}, "sites": [["Ba", "2a", 0, 0, 0], ["Ca", "4i", 0.0174, 0, 0.3342], ["Ca", "4i", 0.3068, 0, 0.1308], ["Ca", "4i", 0.3223, 0, 0.4247], ["Mg", "4i", 0.3373, 0, 0.7643]]}}, "values": {"formation_energy_eV_per_atom": -0.01, "energy_above_hull_meV_per_atom": 34, "cohesive_energy_eV_per_atom": 2.01, "band_gap_eV": 0.0, "states_at_fermi_level_per_eV_per_atom": 1.0, "unenhanced_sommerfeld_coefficient_mJ_per_K2_per_mol_of_atoms": 2.36, "density_g_per_cm3": 1.94, "volume_Å3_per_atom": 40.51, "magnetic_order": "ferromagnetic", "kind_of_order_is_decided_in_this_method": false, "net_moment_μB_per_formula_unit": 0.21, "dimensions_of_bonding": 3, "is_polar": false, "nearest_neighbours_Å": {"Ca–Mg": 3.42, "Ba–Mg": 3.87}, "neighbours": {"Ba": "4 Mg at 3.87 Å, 2 Ba at 4.04 Å and 8 Ca (2 at 4.12, 4 at 4.28 and 2 at 4.35 Å)", "Ca1": "2 Mg at 3.42 Å (72° apart), 9 Ca at 3.88 to 4.19 Å and 1 Ba at 4.35 Å", "Ca2": "2 Mg at 3.46 Å (71° apart), 7 Ca at 3.85 to 4.04 Å and 3 Ba (1 at 4.12 and 2 at 4.28 Å)", "Ca3": "2 Mg at 3.45 Å (72° apart) and 10 Ca at 3.85 to 4.19 Å", "Mg": "6 Ca (2 at 3.42, 2 at 3.45 and 2 at 3.46 Å) and 2 Ba at 3.87 Å"}, "lowest_mixture_of_other_formulas": [{"formula": "Ca", "share_of_atoms": 0.556}, {"formula": "CaMg2", "space_group": "P6_3/mmc", "share_of_atoms": 0.333, "formation_energy_eV_per_atom": -0.131, "structure_is_from": "the Materials Project"}, {"formula": "Ba", "share_of_atoms": 0.111}], "energy_above_that_mixture_meV_per_atom": 34}, "notes_on_the_results": {"notes": ["The relaxed crystal is itself among the listed phases, one from Alexandria.", "The magnetic order is undecided, since no order with opposed spins was tried. DFT often gives a metal weak moments that the real one lacks, so this one's may not be real."]}, "run_times": {"relaxation_and_ground_state": ["The learned potential PET-MAD, first guess at the structure, which DFT may not use (9 atoms): 12 s on 4 vCPUs (AMD EPYC).", "r²SCAN single point, 2 runs (9 atoms): 15 s (120 k-points, light settings) and 31 s (36 k-points, spin-polarised) on 4 vCPUs (AMD EPYC).", "r²SCAN single point, 2 runs (9 atoms, 120 k-points, spin-polarised, light settings): 17 to 19 s each on 16 vCPUs (AMD EPYC).", "r²SCAN relaxation, 3 runs (9 atoms): from 28 s (288 k-points, 6 steps) to 72 s (288 k-points, spin-polarised, 5 steps) on 16 vCPUs (AMD EPYC), summing to 2.8 min.", "r²SCAN single point with band energies (9 atoms, 288 k-points, bands at 191 k-points, spin-polarised): 57 s on 16 vCPUs (AMD EPYC).", "Together these used 73 vCPU-minutes."]}}